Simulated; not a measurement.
{"title": "Diffusion of Ga through Ni₃Si, by Ni vacancies", "series": ["Ga in silicides, on a metal's site", "Guests in Ni₃Si, on the Ni site"], "method": "Plane-wave PAW DFT in our DFT code, in a neutral periodic cell of the ideal crystal, of fixed size, at 0 K, with no zero-point energy or spin–orbit coupling. The learned potential PET-MAD-S 1.6 proposed starting structures, and gives none of the values. r²SCAN relaxed them with quicker settings: a 2×2×2 k-mesh, a smearing of 0.2 eV, coarser grids, larger cores for a host's late metals, and plane waves that fade out around 390 eV. r²SCAN's energies are single points at those structures, on a 7×7×7 mesh (interpolated from a coarser one) with that cutoff at 510 eV and a search for lower electronic and magnetic states, and are extrapolated from a smearing of 0.1 eV to none. PBEsol, RPBE and optB86b-vdW gave single points on the coarse mesh, with spin only where r²SCAN has moments and with those structures stretched to each one's own lattice, and take r²SCAN's correction for the mesh.", "search": "The potential found 11 forms and tried 45 paths between them. r²SCAN then made 12 relaxations, screened the saddles that could matter by single points, and made 4 climbing-image elastic bands, from bent starts. No saddle's vibrations were calculated. The search allows one vacancy, within 4.5 Å of the guest, and at most one host atom on a wrong site, so it leaves out clusters of vacancies. This is diffusion through the perfect lattice, while in a real film grain boundaries are often much faster.", "definitions": "The migration barrier is the highest saddle of the lowest path found on which the guest can travel without end, over the defect's lowest form. The pair has to travel as a whole, so the vacancy must also get round the guest, or leave it and come back. A binding energy is positive where the two attract. The activation energies are the highest saddle over the lone guest on its site, with and without the cost of making the vacancy, and hold at low temperature while few guests are paired. But where a vacancy costs less than the binding energy, most guests on these sites are paired in equilibrium, so the one with equilibrium vacancies counts from the pair, and equals the migration barrier. Clusters aren't allowed for. A guest that prefers another sort of site has to pay that difference too. A removed host atom goes to a reservoir at either of two limits. Each is where the host meets that pure element (face-centred cubic Ni; diamond-cubic Si) or, if that comes first, where the other element's vacancies cost nothing. Each method has its own limits, which are named as in r²SCAN. These are outer bounds, which ignore antisites, the host's other compounds and any that the guest would form. A relaxation volume is by how much the defect would swell a free crystal, and directions are on the conventional cell's three axes.", "known_errors": "Against measurements, the main method's activation energies with equilibrium vacancies, taken at a pure element's chemical potential or midway between the two and not at these records' narrower limits, were 51% off on average (2.25 eV, and at worst 101% too high, for Mo in MoSi₂) for 10 cases in TiC, ZrC, NbC, NiAl, MoSi₂, TiSi₂, CoSi₂ and TiN, and 9 were too high. That misses our mark for the values. The other functionals erred alike. The cell's size and the search's limits explain a part. The rest, which wasn't tested, is probably that real samples are off stoichiometry, and diffuse by clusters of defects or along boundaries. So diffusion in a real film may be many decades faster. The barrier wasn't checked apart from the other terms. In tests, a final mesh 1.6 times as dense moved 9 barriers by 0.01 eV on average (0.4% of their size, and 0.03 eV at most), and 21 vacancies' formation energies by 0.03 eV on average (1.4% of their size, and 0.13 eV at most). Cells of twice the size moved 14 barriers by 0.09 eV on average (3.0% of their size, and 0.39 eV at most), and 12 vacancies' formation energies by 0.07 eV on average (2.3% of their size, and 0.29 eV at most). VASP in our DFT code's place moved 7 barriers by 0.01 eV on average (0.3% of their size, and 0.02 eV at most), and 4 vacancies' formation energies by 0.01 eV on average (0.3% of their size, and 0.02 eV at most). The search can miss a lower path or form. Of 53 routes that a test searched again, twice as hard and with other potentials, 4 ended with a saddle or a resting form over 0.1 eV lower, and 2 with one that much higher, by up to 23% of the barrier. Binding energies are less sure in proportion. The denser mesh moved 7 of them by 0.03 eV on average (9% of their size, and 0.06 eV at most), and the larger cells moved 10 by 0.04 eV (10%, and 0.14 eV at most).", "doubts": ["Some of these results are doubtful; see the notes after them."], "host": {"name": "Ni₃Si", "structure": "Cu₃Au type", "space_group": "Pm-3m (221)", "r²SCAN lattice constants, Å": [3.464, 3.464, 3.464], "r²SCAN bulk modulus, GPa": 240, "supercell": "108 sites, at least 10.39 Å from their images", "formation energy, eV per atom": {"r²SCAN": -0.43, "PBEsol": -0.53, "RPBE": -0.43, "optB86b-vdW": -0.45}, "r²SCAN mean Bader charges, e": {"Ni": -0.16, "Si": 0.47}, "r²SCAN chemical potentials, in eV from the pure elements'": {"Ni-rich": {"Ni": 0.0, "Si": -1.74}, "Si-rich": {"Ni": -0.58, "Si": 0.0}}}, "values": {"migration barrier, eV": {"r²SCAN": 1.11, "PBEsol": 1.08, "RPBE": 0.89, "optB86b-vdW": 0.96}, "vacancy's formation energy, eV": {"against pure Ni": {"r²SCAN": 1.57, "PBEsol": 1.7, "RPBE": 1.43, "optB86b-vdW": 1.56}, "Ni-rich": {"r²SCAN": 1.57, "PBEsol": 1.7, "RPBE": 1.43, "optB86b-vdW": 1.56}, "Si-rich": {"r²SCAN": 0.99, "PBEsol": 1.0, "RPBE": 0.86, "optB86b-vdW": 0.96}}, "activation energy with equilibrium vacancies, eV": {"Ni-rich": {"r²SCAN": 2.46, "PBEsol": 2.57, "RPBE": 2.11, "optB86b-vdW": 2.31}, "Si-rich": {"r²SCAN": 1.88, "PBEsol": 1.87, "RPBE": 1.54, "optB86b-vdW": 1.71}}, "binding energy of the lowest pair, eV": {"r²SCAN": 0.22, "PBEsol": 0.21, "RPBE": 0.21, "optB86b-vdW": 0.21}, "activation energy at a fixed concentration of vacancies, eV": {"r²SCAN": 0.89, "PBEsol": 0.87, "RPBE": 0.68, "optB86b-vdW": 0.76}, "r²SCAN binding energy of a pair 4.24 Å apart, partly with the quicker settings, eV": 0.0, "the path's highest hop that moves the guest": {"in which": "the guest moves 2.26 Å", "its top over the lowest pair, eV": {"r²SCAN": 0.76, "PBEsol": 0.7, "RPBE": 0.6, "optB86b-vdW": 0.64}}, "directions": "That barrier is for travel in all three dimensions.", "agreement": "r²SCAN, PBEsol, RPBE and optB86b-vdW put the migration barrier from 0.89 to 1.11 eV, a spread of 20% of r²SCAN's value."}, "rates": {"about": "Each is log₁₀ of a rate in s⁻¹, as ν exp(−E/kT) with that functional's energy. ν is 4.1 THz, the frequency in a sine-shaped well of the limiting hop's r²SCAN height, length and mass. That leaves out the entropy and the number of equivalent hops, which can add two or more decades, and an error of 0.1 eV is 0.75 decades at 400 °C.", "one pair's passages over the highest saddle": {"100 °C": {"r²SCAN": -2.4, "PBEsol": -2.0, "RPBE": 0.6, "optB86b-vdW": -0.4}, "400 °C": {"r²SCAN": 4.3, "PBEsol": 4.5, "RPBE": 6.0, "optB86b-vdW": 5.4}, "800 °C": {"r²SCAN": 7.4, "PBEsol": 7.5, "RPBE": 8.4, "optB86b-vdW": 8.1}}}, "the lowest form, in r²SCAN": {"form": "The guest is on a site of Ni, 0.1 Å from its centre. Empty site: Ni (2.4 Å from the guest).", "guest's nearest atoms' distances, Å": {"Ni": [2.37, 2.37, 2.4, 2.42, 2.46, 2.46, 2.5], "Si": [2.57, 2.57, 2.64, 2.64]}, "guest's Bader charge, e": 0.39, "guest's Bader volume, Å³": 11.3, "guest's moment, μB": 0.0, "relaxation volume, Å³": 0.7, "atoms around the guest (x y z from it, Å)": "Ni -1.73 0.02 1.62; Ni 1.73 0.02 1.62; Ni 0.00 -1.66 -1.74; Ni 0.00 1.79 1.63; Ni -1.74 0.08 -1.74; Ni 1.74 0.08 -1.74; Ni 0.00 1.81 -1.72; Si -1.86 -1.77 -0.07; Si 1.86 -1.77 -0.07; Si -1.83 1.91 -0.06; Si 1.83 1.91 -0.06; Ni 0.00 -3.35 -0.03; Ni 0.00 0.03 3.36; Ni 0.00 0.08 -3.49; Ni -3.49 0.08 -0.06; Ni 3.49 0.08 -0.06"}, "the highest saddle, in r²SCAN": {"on a hop in which": "an atom of Ni moves 2.36 Å", "that atom's nearest atoms' distances, Å": {"Si": [2.22, 2.22], "Ga": [2.31], "Ni": [2.35, 2.56, 2.56, 2.75, 2.75]}, "guest's nearest atoms' distances, Å": {"Ni": [2.31, 2.39, 2.39, 2.39, 2.39, 2.41, 2.41], "Si": [2.6, 2.62, 2.62, 2.66]}, "guest's Bader charge, e": 0.35, "guest's Bader volume, Å³": 10.9, "guest's moment, μB": 0.0, "relaxation volume, Å³": 2.8, "atoms around the guest (x y z from it, Å)": "Ni 0.99 -0.99 1.84; Ni -0.01 -1.75 -1.62; Ni 1.75 0.01 -1.62; Ni -0.01 1.77 -1.61; Ni -1.77 0.01 -1.61; Ni 0.12 1.62 1.79; Ni -1.62 -0.12 1.79; Si -1.83 1.83 0.12; Si 1.83 1.87 0.09; Si -1.87 -1.83 0.09; Si 1.88 -1.88 0.00; Ni 0.00 0.00 -3.31; Ni 3.37 0.00 0.17; Ni 0.00 -3.38 0.17; Ni -3.46 0.00 0.14; Ni 0.00 3.46 0.14"}, "path": {"about": "Energies here are r²SCAN's with the quicker settings, over form A, which is the lowest with the final ones. These hops can be repeated without end, and each round advances the guest by 2.0 Å along [1 -1 1] on average.", "forms": {"A": {"energy, eV": 0.0, "form": "The guest is on a site of Ni, 0.1 Å from its centre. Empty site: Ni (2.4 Å from the guest)."}, "B": {"energy, eV": 0.21, "form": "The guest is on a site of Ni, 0.02 Å from its centre. Empty site: Ni (3.5 Å from the guest)."}}, "hops": [{"from": "A", "to": "B", "in which": "an atom of Ni moves 2.26 Å", "top, eV": 1.13}, {"from": "B", "to": "A", "in which": "an atom of Ni moves 2.26 Å", "top, eV": 1.13}, {"from": "A", "to": "A", "in which": "an atom of Ni moves 2.36 Å", "top, eV": 1.12}, {"from": "A", "to": "A", "in which": "the guest moves 2.26 Å", "top, eV": 0.76}]}, "notes_on_the_results": {"doubts": ["A host atom's hop limits the path, and atoms can take wrong sites well under its top. Cycles with two host atoms on wrong sites weren't tried, so the barrier is an upper bound."]}, "run_times": ["r²SCAN relaxation of the perfect supercell, in our DFT code (108 atoms): 38 s on 16 vCPUs (AMD EPYC).", "r²SCAN single points at the full cutoff, on the fine mesh with a search for lower electronic states, and on the coarse mesh, in our DFT code, 7 runs (107 to 108 atoms): 40 to 80 s each on one H100.", "single points in PBEsol, RPBE, optB86b-vdW, in our DFT code, 4 runs (107 to 108 atoms): 10 to 28 s each on one H100.", "relaxations of a reference crystal or molecule in each functional, in our DFT code, 8 runs (1 to 8 atoms): 6 to 79 s each on 8 vCPUs (AMD EPYC).", "a search for forms and paths with the learned potential PET-MAD-S 1.6, which only proposes structures (107 atoms): 412 s on 8 vCPUs (Intel Xeon).", "a stretch of the search for the lowest path, which is many r²SCAN relaxations and elastic bands, in our DFT code (107 atoms): 89 s on one H100.", "a search for single sites' forms with the learned potential PET-MAD-S 1.6, which only proposes structures, 2 runs (107 to 108 atoms): 76 to 270 s each on 4 vCPUs (AMD EPYC, Intel Xeon).", "r²SCAN relaxations of one site, in our DFT code, 2 runs (107 to 108 atoms): 65 to 102 s each on 8 vCPUs (AMD EPYC, AMD EPYC 9755)."]}